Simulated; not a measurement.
{"formula": "Nb3Si2", "space_group": "P4/mbm", "property": "dilute substitutional solute", "of": {"solute": "Au"}, "method": {"name": "r²SCAN supercell, relaxed in a fixed cell and corrected for its strain", "program": "dft", "known_error": "In pure non-magnetic metals, plain r²SCAN missed 22 measured heats of solution by 0.13 eV on average and up to 0.5, 32 changes of volume by 0.6 Å³ and up to 3.8, with transition metals' the worst, and 18 bindings with a vacancy by 0.07 eV and up to 0.2, and all three heats at saturation were 0.3 to 0.7 eV too high; no compound was checked."}, "notes": ["One atom of Au took the place of one of Nb or Si in a supercell of 60 atoms that repeats every 9.5 Å, and the atoms were relaxed in the fixed cell. Each of three unlike sites was calculated.", "An element's sites are numbered in the order in which the structure lists them."], "structure": {"cell": {"a": 6.732, "c": 3.502}, "sites": [["Nb", "2a", 0, 0, 0], ["Nb", "4h", 0.1718, 0.6718, 0.5], ["Si", "4g", 0.3729, 0.8729, 0]], "relaxed_in": "r²SCAN", "starting_structure": "a calculated one from the Materials Project"}, "values": {"replaces": "Nb", "site": ["Nb", "2a", 0, 0, 0], "heat_of_solution_from_its_element_eV": -0.04, "chemical_potential_of_the_replaced_atom_for_that_heat_from_its_element_eV": -1.0, "heat_of_solution_at_saturation_eV": -0.04, "change_of_volume_Å3_per_solute_atom": -1.4}, "ground_state": {"method": "r²SCAN", "program": "dft", "energy_above_hull_meV_per_atom": 16, "magnetic_order": "none"}, "notes_on_the_results": {"notes": ["Its heat of solution on Nb1 is −0.04 eV, counted from fcc Au (space group Fm-3m), so dissolving it gives off heat. That is for the growth of the host that favours the solute most, with a chemical potential, counted from the element at 0 K, of −1.00 eV for Nb, in equilibrium with solid NbSi₂ from the Materials Project and solid Nb₅Si₃ from the Materials Project. The heat would be 0.93 eV on Si and 1.99 eV on Nb2, in the growth that favours each. None of the compounds of Au that were calculated would form first in that growth, so the heat at saturation is the same. With little or no cost even then, it may dissolve far beyond the dilute limit, or form a compound that isn't listed.", "With the Au on Nb1, relaxing moves the nearest atoms: 4 Si by 0.01 Å inwards; 8 Nb by 0.04 Å outwards. The Au stays on the site, and as nearest neighbours has 4 Si at 2.64 Å and 8 Nb at 3.09 Å. By the cell's stress and the host's bulk modulus, each atom of Au would shrink the crystal by 1.4 Å³, or 9% of a mean atom's volume. This state has no moments, and no run started with one on the solute.", "On Si the Au would change the volume by +6.6 Å³, and has 1 Si at 2.42 Å and 8 Nb at 2.71 to 2.78 Å. On Nb2 it would change the volume by +2.2 Å³, and has 6 Si at 2.56 to 2.74 Å and 5 Nb at 3.04 to 3.12 Å.", "No site between the atoms was calculated. Each cell was relaxed again after the Au had been pushed 0.3 Å off its place, so that no symmetry could hold it. That gained no more than 0.02 eV. A lower form may still have been missed. Zero-point motion and the entropy of vibrations are left out."]}, "run_times": {"this_property": ["Choice of a supercell: 3 s on 16 vCPUs (AMD EPYC).", "r²SCAN single point (10 atoms, 900 k-points): 17 s on 4 vCPUs (AMD EPYC).", "r²SCAN single point, 2 runs (10 atoms, 900 k-points): 18 to 19 s each on 4 vCPUs (AMD EPYC).", "r²SCAN single point, 6 runs (60 atoms): from 24 s (3×3×3 k-mesh, spin-polarised) to 96 s (150 k-points) on 16 vCPUs (AMD EPYC), summing to 5.7 min.", "r²SCAN relaxation in a fixed cell, 9 runs (60 atoms, 3×3×3 k-mesh): from 16 s (4 steps) to 95 s (7 steps) on 16 vCPUs, summing to 6.6 min.", "Together these used 3.4 vCPU-hours.", "Its runs, timed or not, include those on the perfect crystal, but not any shared ones behind its elements' energies and its competing phases."]}}